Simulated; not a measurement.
{"material": "amorphous Sc₂Si₂O₇ on GaAs", "family": "amorphous insulators on silicon, germanium and other cubic channels", "design": {"channel": "GaAs", "host": "Si", "guest": "Sc", "share": 0.5, "nitrogen": 0}, "what": "one periodic stack of amorphous Sc₂Si₂O₇ and GaAs(001), with two interfaces", "formula": "Ga48Sc26As40O103Si26", "method": "A stack is periodic, with two abrupt interfaces on GaAs(001), and has no native oxide, interlayer, hydrogen or fixed charge. Both of the channel's faces end in Ga. The insulator has just enough extra anions to take the electrons of the faces' cut bonds. The insulator was melted and quenched between the faces by the learned potential PET-MAD, with every mass set to 25 u, under restraints that keep the channel whole, its back bonds free of anions, the anions apart and the film unpolarised. Then r²SCAN relaxed it for up to about eight steps at one k-point, with the channel's inner planes held, and lined up the two sides by the potentials at their atoms. The insulator's edges are medians over 6 cells of the glass alone, which PET-MAD quenched and r²SCAN relaxed. They are from PBE0 with 1/ε∞ of exact exchange, in one snapshot of PET-MAD's zero-point and 300 K vibrations. The channel's edges are HSE06's at r²SCAN's lattice, with the valence edge raised as spin–orbit coupling raises r²SCAN's. The code is our DFT code, but for the channel's lattice and spin–orbit shift and the glass's ε∞, which are VASP's.", "check_against_measurements": {"summary": "This method failed its check, against internal photoemission from one group on 12 channels and photoemission from seven groups on silicon. Between channels, a change in the insulator's conduction edge over the channel's valence edge was 0.68 eV off (root mean square), where 0.5 was allowed and predicting no change gives 0.70. A change of insulator was 0.69 eV off for electrons, against 0.64, and 0.87 for holes, against 0.92. Without silica, both were about twice as far off as predicting no change. Against internal photoemission, the conduction edges of insulators other than silica lay 0.5 eV too low on silicon, on average, and 0.5 eV too high on germanium. Barriers for holes were 0.7 eV too high on average, and Al₂O₃'s and HfO₂'s on silicon 0.9 to 2.3 eV too high. Nine of the alloy channels weren't compared, SiGe among them. The channel's gap, which the barrier for electrons subtracts, is unchecked, as are the density, the permittivity and the bonds.", "properties": {}}, "caveats": ["The potential feels no long-range field, and it sets where the ions near the interface end up, and so the interface's dipole. Melting eight pairs again in r²SCAN moved their mean barriers by up to 0.7 eV, and the standard errors leave that out.", "A stack has a gap if r²SCAN gives it over 0.3 eV at its one k-point. The others are averaged in, and the mean is unsound if they are the majority.", "By our own rule, a cell is partly crystallised if its cations' strongest Bragg peak is over half a perfect crystal's. Glassy ones have 0.15 to 0.4 of it, and some lie between.", "The hybrid's gaps of these glasses can miss those of real films by about 2 eV either way. Silica's is 9.9 eV against a measured 8.9 (Afanas'ev and Stesmans, 2000)."], "this_stack": {"electron_barrier_ev": 1.966, "hole_barrier_ev": 4.262, "r2scan_gap_at_one_k_point_ev": 1.815}, "mean_of_all_stacks": {"electron_barrier_ev": 2.485, "hole_barrier_ev": 3.744, "percent_with_a_gap": 100.0}, "partly_crystallised": false, "strongest_bragg_peak_of_the_cations": 0.217, "mean_atom_of_the_channel_faces": {"bonds_to_insulator_anions": 2.0, "bonds_to_insulator_cations": 0.062, "bonds_along_the_face": 0.0, "share_with_under_four_bonds": 0.0}, "largest_force_left_ev_angstrom": 0.123, "quench_ps": 13.8, "structure_from_learned_potential": {"lattice_angstrom": [[11.336, 0.0, 0.0], [0.0, 11.336, 0.0], [0.0, 0.0, 33.229]], "sites_fractional": [["Ga", 0.0316, 0.0388, 0.4318], ["Ga", 0.2398, 0.24, 0.4216], ["Ga", 0.0397, 0.5189, 0.4281], ["Ga", 0.2442, 0.7396, 0.4317], ["Ga", 0.5504, 0.0155, 0.4248], ["Ga", 0.7339, 0.2313, 0.425], ["Ga", 0.5334, 0.5278, 0.4361], ["Ga", 0.7486, 0.7321, 0.4225], ["As", 0.1228, 0.3735, 0.3812], ["As", 0.3864, 0.1184, 0.3864], ["As", 0.1271, 0.8793, 0.3897], ["As", 0.3834, 0.6258, 0.3894], ["As", 0.622, 0.3804, 0.3872], ["As", 0.8812, 0.1246, 0.3841], ["As", 0.6414, 0.8747, 0.3799], ["As", 0.8873, 0.6168, 0.3853], ["Ga", 0.9954, 0.2512, 0.3403], ["Ga", 0.2534, 0.998, 0.3435], ["Ga", 0.0031, 0.7558, 0.3432], ["Ga", 0.2568, 0.5027, 0.343], ["Ga", 0.4995, 0.254, 0.3429], ["Ga", 0.7609, 0.0039, 0.3396], ["Ga", 0.4989, 0.7505, 0.3425], ["Ga", 0.7512, 0.4958, 0.3427], ["As", 0.125, 0.125, 0.2985], ["As", 0.375, 0.375, 0.2985], ["As", 0.125, 0.625, 0.2985], ["As", 0.375, 0.875, 0.2985], ["As", 0.625, 0.125, 0.2985], ["As", 0.875, 0.375, 0.2985], ["As", 0.625, 0.625, 0.2985], ["As", 0.875, 0.875, 0.2985], ["Ga", 0.0, 0.0, 0.2559], ["Ga", 0.25, 0.25, 0.2559], ["Ga", 0.0, 0.5, 0.2559], ["Ga", 0.25, 0.75, 0.2559], ["Ga", 0.5, 0.0, 0.2559], ["Ga", 0.75, 0.25, 0.2559], ["Ga", 0.5, 0.5, 0.2559], ["Ga", 0.75, 0.75, 0.2559], ["As", 0.125, 0.375, 0.2132], ["As", 0.375, 0.125, 0.2132], ["As", 0.125, 0.875, 0.2132], ["As", 0.375, 0.625, 0.2132], ["As", 0.625, 0.375, 0.2132], ["As", 0.875, 0.125, 0.2132], ["As", 0.625, 0.875, 0.2132], ["As", 0.875, 0.625, 0.2132], ["Ga", 0.0, 0.25, 0.1706], ["Ga", 0.25, 0.0, 0.1706], ["Ga", 0.0, 0.75, 0.1706], ["Ga", 0.25, 0.5, 0.1706], ["Ga", 0.5, 0.25, 0.1706], ["Ga", 0.75, 0.0, 0.1706], ["Ga", 0.5, 0.75, 0.1706], ["Ga", 0.75, 0.5, 0.1706], ["As", 0.125, 0.125, 0.1279], ["As", 0.375, 0.375, 0.1279], ["As", 0.125, 0.625, 0.1279], ["As", 0.375, 0.875, 0.1279], ["As", 0.625, 0.125, 0.1279], ["As", 0.875, 0.375, 0.1279], ["As", 0.625, 0.625, 0.1279], ["As", 0.875, 0.875, 0.1279], ["Ga", 0.991, 0.0055, 0.0828], ["Ga", 0.2464, 0.2548, 0.0865], ["Ga", 0.9983, 0.5011, 0.0834], ["Ga", 0.2409, 0.7599, 0.0863], ["Ga", 0.5036, 0.997, 0.0868], ["Ga", 0.7523, 0.2534, 0.082], ["Ga", 0.5025, 0.4987, 0.0863], ["Ga", 0.7519, 0.7538, 0.086], ["As", 0.1337, 0.3827, 0.0404], ["As", 0.3737, 0.1244, 0.0493], ["As", 0.116, 0.8812, 0.0407], ["As", 0.3802, 0.6391, 0.0496], ["As", 0.6264, 0.3841, 0.0406], ["As", 0.8723, 0.1293, 0.0333], ["As", 0.6411, 0.8902, 0.0429], ["As", 0.8665, 0.6293, 0.0408], ["Ga", 0.0364, 0.2324, 0.9978], ["Ga", 0.2438, 0.0189, 0.005], ["Ga", 0.0072, 0.736, 0.9988], ["Ga", 0.2531, 0.5367, 0.0042], ["Ga", 0.497, 0.2433, 0.007], ["Ga", 0.7042, 0.0406, 0.9895], ["Ga", 0.5265, 0.7444, 0.01], ["Ga", 0.7184, 0.5365, 0.9955], ["Si", 0.4834, 0.3556, 0.9284], ["Sc", 0.6899, 0.4856, 0.9017], ["O", 0.9174, 0.2751, 0.5219], ["O", 0.6793, 0.6155, 0.7989], ["O", 0.6, 0.6425, 0.8898], ["O", 0.3589, 0.7371, 0.7916], ["O", 0.7825, 0.4637, 0.5065], ["Si", 0.4023, 0.8871, 0.9337], ["Sc", 0.2382, 0.1013, 0.5116], ["O", 0.1439, 0.6243, 0.4546], ["Si", 0.8874, 0.3756, 0.4898], ["Sc", 0.7281, 0.237, 0.836], ["O", 0.8972, 0.9329, 0.6775], ["O", 0.1311, 0.6342, 0.9888], ["Sc", 0.1313, 0.5617, 0.5145], ["O", 0.5396, 0.6586, 0.7342], ["Si", 0.1587, 0.4843, 0.8579], ["Sc", 0.6122, 0.6108, 0.6269], ["O", 0.0477, 0.43, 0.8304], ["O", 0.0826, 0.8916, 0.5948], ["O", 0.6173, 0.032, 0.5766], ["O", 0.8901, 0.5274, 0.573], ["Sc", 0.6753, 0.7375, 0.8493], ["O", 0.426, 0.2411, 0.8154], ["Si", 0.3624, 0.388, 0.4901], ["O", 0.0329, 0.2818, 0.9446], ["Sc", 0.5925, 0.0846, 0.5211], ["Sc", 0.6244, 0.0907, 0.7114], ["O", 0.8464, 0.3673, 0.7968], ["Si", 0.5867, 0.5637, 0.7661], ["O", 0.1624, 0.378, 0.705], ["O", 0.4643, 0.524, 0.7925], ["O", 0.2838, 0.4737, 0.5206], ["Sc", 0.421, 0.4243, 0.6422], ["Sc", 0.8412, 0.5365, 0.8182], ["O", 0.8466, 0.3248, 0.4477], ["O", 0.0941, 0.7138, 0.5429], ["O", 0.2541, 0.3441, 0.6287], ["O", 0.0556, 0.5833, 0.7147], ["O", 0.6119, 0.7552, 0.6669], ["O", 0.7181, 0.9801, 0.9387], ["Sc", 0.8729, 0.743, 0.5847], ["O", 0.9349, 0.0078, 0.4748], ["O", 0.6196, 0.3716, 0.9404], ["O", 0.1542, 0.188, 0.5571], ["O", 0.583, 0.1374, 0.9801], ["Sc", 0.91, 0.5657, 0.6679], ["O", 0.2376, 0.943, 0.7461], ["Si", 0.5926, 0.3354, 0.5742], ["O", 0.1508, 0.9513, 0.5221], ["O", 0.0558, 0.2592, 0.7755], ["O", 0.7413, 0.6739, 0.5455], ["O", 0.3452, 0.2625, 0.5152], ["O", 0.6474, 0.1263, 0.8763], ["O", 0.6358, 0.1278, 0.4539], ["Si", 0.9742, 0.3136, 0.8086], ["Sc", 0.4665, 0.3927, 0.844], ["O", 0.5881, 0.4766, 0.6653], ["O", 0.8654, 0.4532, 0.8819], ["O", 0.5297, 0.8903, 0.7276], ["Si", 0.976, 0.6826, 0.7419], ["Si", 0.2552, 0.2933, 0.675], ["O", 0.3367, 0.7776, 0.9093], ["O", 0.2496, 0.5483, 0.7565], ["O", 0.7828, 0.6468, 0.6315], ["Sc", 0.7921, 0.8051, 0.6669], ["O", 0.9323, 0.8658, 0.5368], ["O", 0.8189, 0.7944, 0.4694], ["O", 0.4458, 0.267, 0.8923], ["O", 0.0014, 0.465, 0.4811], ["O", 0.6481, 0.4804, 0.5721], ["O", 0.4489, 0.0202, 0.8142], ["O", 0.4869, 0.9789, 0.9064], ["Si", 0.9935, 0.4394, 0.5945], ["O", 0.0998, 0.4376, 0.5622], ["O", 0.4261, 0.609, 0.6262], ["Si", 0.1164, 0.914, 0.7243], ["Sc", 0.4658, 0.641, 0.93], ["Sc", 0.1857, 0.6868, 0.932], ["O", 0.1964, 0.1691, 0.6838], ["Si", 0.855, 0.9108, 0.4959], ["O", 0.006, 0.7476, 0.9418], ["O", 0.6404, 0.3892, 0.8492], ["O", 0.4548, 0.3611, 0.5869], ["O", 0.5781, 0.6116, 0.9809], ["Sc", 0.6411, 0.7757, 0.5022], ["O", 0.4951, 0.8085, 0.9593], ["O", 0.3849, 0.7603, 0.6856], ["O", 0.3873, 0.3242, 0.6887], ["O", 0.3107, 0.5737, 0.9526], ["O", 0.6716, 0.8975, 0.866], ["O", 0.4006, 0.015, 0.5137], ["O", 0.2718, 0.5596, 0.6782], ["Sc", 0.2565, 0.3349, 0.5658], ["Si", 0.6746, 0.4017, 0.6971], ["O", 0.6368, 0.1725, 0.792], ["O", 0.2594, 0.1182, 0.8936], ["O", 0.5321, 0.9034, 0.4658], ["O", 0.4874, 0.7924, 0.5278], ["O", 0.3963, 0.3156, 0.9654], ["O", 0.663, 0.26, 0.6957], ["O", 0.4559, 0.4753, 0.9016], ["Sc", 0.0655, 0.2094, 0.7195], ["O", 0.0323, 0.4982, 0.6357], ["Sc", 0.2301, 0.2384, 0.9311], ["O", 0.1711, 0.1468, 0.9815], ["O", 0.0533, 0.8004, 0.7454], ["O", 0.0237, 0.027, 0.7324], ["Si", 0.5189, 0.7688, 0.7036], ["O", 0.4881, 0.4517, 0.4822], ["O", 0.691, 0.0549, 0.6535], ["O", 0.7981, 0.5558, 0.9472], ["O", 0.6076, 0.2543, 0.5353], ["O", 0.4694, 0.1051, 0.7438], ["O", 0.3062, 0.9497, 0.9606], ["O", 0.7724, 0.8736, 0.6076], ["O", 0.179, 0.3716, 0.8874], ["O", 0.1317, 0.8879, 0.6765], ["O", 0.8399, 0.1002, 0.5975], ["O", 0.9136, 0.1712, 0.6901], ["Sc", 0.9745, 0.1819, 0.5653], ["Si", 0.3246, 0.673, 0.653], ["Si", 0.3339, 0.5994, 0.7921], ["Si", 0.1851, 0.518, 0.7144], ["O", 0.8626, 0.6934, 0.7119], ["O", 0.9389, 0.31, 0.6056], ["Si", 0.6416, 0.9984, 0.8983], ["Si", 0.7251, 0.0139, 0.6069], ["O", 0.9461, 0.6257, 0.7841], ["O", 0.2765, 0.5291, 0.8331], ["O", 0.6675, 0.291, 0.6121], ["Si", 0.4978, 0.1404, 0.7894], ["Sc", 0.9191, 0.6243, 0.9095], ["O", 0.6321, 0.6535, 0.4538], ["Sc", 0.4097, 0.111, 0.868], ["Si", 0.08, 0.8557, 0.5465], ["O", 0.7265, 0.9474, 0.5129], ["O", 0.2194, 0.7337, 0.6286], ["Si", 0.419, 0.8791, 0.4966], ["O", 0.1028, 0.5892, 0.8863], ["O", 0.9333, 0.2284, 0.8469], ["O", 0.9795, 0.7381, 0.6378], ["Si", 0.1018, 0.8152, 0.6359], ["O", 0.8306, 0.6707, 0.8614], ["O", 0.8087, 0.4242, 0.681], ["O", 0.6439, 0.454, 0.742], ["Sc", 0.7962, 0.2322, 0.6437], ["Si", 0.7634, 0.5313, 0.5478], ["O", 0.3002, 0.3683, 0.4472], ["Sc", 0.9893, 0.3327, 0.892], ["O", 0.1553, 0.1325, 0.4549], ["Si", 0.8906, 0.0379, 0.7087], ["Sc", 0.3916, 0.9128, 0.7675], ["O", 0.7739, 0.0347, 0.7355], ["O", 0.3095, 0.8197, 0.4739]]}, "structure_after_r2scan": {"lattice_angstrom": [[11.336, 0.0, 0.0], [0.0, 11.336, 0.0], [0.0, 0.0, 33.229]], "sites_fractional": [["Ga", 0.0248, 0.0329, 0.4311], ["Ga", 0.2333, 0.2346, 0.4202], ["Ga", 0.0345, 0.5126, 0.4269], ["Ga", 0.2376, 0.7345, 0.4304], ["Ga", 0.5444, 0.01, 0.4238], ["Ga", 0.7275, 0.2251, 0.4244], ["Ga", 0.5271, 0.5209, 0.4346], ["Ga", 0.7439, 0.7254, 0.4211], ["As", 0.1186, 0.3697, 0.38], ["As", 0.3827, 0.1152, 0.3861], ["As", 0.1226, 0.8757, 0.3892], ["As", 0.3793, 0.6227, 0.3889], ["As", 0.6186, 0.3758, 0.3866], ["As", 0.877, 0.1208, 0.3839], ["As", 0.639, 0.8706, 0.3794], ["As", 0.8846, 0.6125, 0.3845], ["Ga", 0.9915, 0.2472, 0.3398], ["Ga", 0.2503, 0.9954, 0.3432], ["Ga", 0.0004, 0.753, 0.3428], ["Ga", 0.2544, 0.5004, 0.3427], ["Ga", 0.4967, 0.2509, 0.3425], ["Ga", 0.7576, 0.0009, 0.3393], ["Ga", 0.4962, 0.7479, 0.3422], ["Ga", 0.7482, 0.4925, 0.3423], ["As", 0.125, 0.125, 0.2985], ["As", 0.375, 0.375, 0.2985], ["As", 0.125, 0.625, 0.2985], ["As", 0.375, 0.875, 0.2985], ["As", 0.625, 0.125, 0.2985], ["As", 0.875, 0.375, 0.2985], ["As", 0.625, 0.625, 0.2985], ["As", 0.875, 0.875, 0.2985], ["Ga", 0.0, 0.0, 0.2559], ["Ga", 0.25, 0.25, 0.2559], ["Ga", 0.0, 0.5, 0.2559], ["Ga", 0.25, 0.75, 0.2559], ["Ga", 0.5, 0.0, 0.2559], ["Ga", 0.75, 0.25, 0.2559], ["Ga", 0.5, 0.5, 0.2559], ["Ga", 0.75, 0.75, 0.2559], ["As", 0.125, 0.375, 0.2132], ["As", 0.375, 0.125, 0.2132], ["As", 0.125, 0.875, 0.2132], ["As", 0.375, 0.625, 0.2132], ["As", 0.625, 0.375, 0.2132], ["As", 0.875, 0.125, 0.2132], ["As", 0.625, 0.875, 0.2132], ["As", 0.875, 0.625, 0.2132], ["Ga", 0.0, 0.25, 0.1706], ["Ga", 0.25, 0.0, 0.1706], ["Ga", 0.0, 0.75, 0.1706], ["Ga", 0.25, 0.5, 0.1706], ["Ga", 0.5, 0.25, 0.1706], ["Ga", 0.75, 0.0, 0.1706], ["Ga", 0.5, 0.75, 0.1706], ["Ga", 0.75, 0.5, 0.1706], ["As", 0.125, 0.125, 0.1279], ["As", 0.375, 0.375, 0.1279], ["As", 0.125, 0.625, 0.1279], ["As", 0.375, 0.875, 0.1279], ["As", 0.625, 0.125, 0.1279], ["As", 0.875, 0.375, 0.1279], ["As", 0.625, 0.625, 0.1279], ["As", 0.875, 0.875, 0.1279], ["Ga", 0.9898, 0.0055, 0.0828], ["Ga", 0.2452, 0.2554, 0.0862], ["Ga", 0.9982, 0.5005, 0.0832], ["Ga", 0.2417, 0.7578, 0.086], ["Ga", 0.503, 0.9968, 0.0866], ["Ga", 0.7516, 0.2516, 0.0819], ["Ga", 0.5028, 0.4976, 0.0862], ["Ga", 0.7527, 0.7524, 0.0856], ["As", 0.1307, 0.3802, 0.0392], ["As", 0.3696, 0.1213, 0.0491], ["As", 0.1128, 0.8775, 0.041], ["As", 0.3778, 0.6338, 0.0486], ["As", 0.6223, 0.3788, 0.04], ["As", 0.8666, 0.124, 0.033], ["As", 0.6372, 0.8852, 0.0422], ["As", 0.8644, 0.6255, 0.0398], ["Ga", 0.03, 0.2278, 0.998], ["Ga", 0.2399, 0.0137, 0.0051], ["Ga", 0.0056, 0.7328, 0.998], ["Ga", 0.2511, 0.532, 0.0028], ["Ga", 0.4932, 0.2365, 0.0062], ["Ga", 0.6972, 0.0308, 0.9884], ["Ga", 0.5231, 0.7381, 0.0092], ["Ga", 0.7145, 0.5306, 0.9954], ["Si", 0.4758, 0.3415, 0.9272], ["Sc", 0.6797, 0.4712, 0.9017], ["O", 0.9116, 0.2676, 0.5202], ["O", 0.6673, 0.6048, 0.7981], ["O", 0.5973, 0.6312, 0.8889], ["O", 0.3419, 0.722, 0.791], ["O", 0.7763, 0.4563, 0.506], ["Si", 0.3963, 0.8802, 0.9334], ["Sc", 0.2298, 0.0949, 0.5097], ["O", 0.1389, 0.6177, 0.453], ["Si", 0.8815, 0.3697, 0.4885], ["Sc", 0.7166, 0.2251, 0.833], ["O", 0.8859, 0.9253, 0.6748], ["O", 0.1347, 0.6379, 0.9887], ["Sc", 0.1258, 0.5562, 0.5125], ["O", 0.5233, 0.6442, 0.7333], ["Si", 0.1466, 0.472, 0.8572], ["Sc", 0.5993, 0.6042, 0.6256], ["O", 0.0363, 0.4188, 0.8292], ["O", 0.0745, 0.8843, 0.5933], ["O", 0.6066, 0.0284, 0.5755], ["O", 0.8789, 0.5193, 0.5736], ["Sc", 0.6698, 0.7279, 0.8484], ["O", 0.4133, 0.2316, 0.8137], ["Si", 0.3554, 0.3814, 0.4887], ["O", 0.0251, 0.2748, 0.9441], ["Sc", 0.5828, 0.0795, 0.5197], ["Sc", 0.6136, 0.0902, 0.711], ["O", 0.8352, 0.3565, 0.7954], ["Si", 0.5746, 0.5524, 0.7655], ["O", 0.1508, 0.3664, 0.7032], ["O", 0.4525, 0.5112, 0.7914], ["O", 0.2773, 0.4666, 0.5193], ["Sc", 0.4088, 0.4151, 0.641], ["Sc", 0.8322, 0.5263, 0.8175], ["O", 0.8399, 0.3209, 0.4463], ["O", 0.0872, 0.7087, 0.5405], ["O", 0.2427, 0.3323, 0.6268], ["O", 0.0469, 0.5758, 0.712], ["O", 0.5969, 0.7463, 0.6673], ["O", 0.7086, 0.9721, 0.9368], ["Sc", 0.8581, 0.7406, 0.5832], ["O", 0.9252, 0.0015, 0.4734], ["O", 0.6124, 0.3526, 0.9393], ["O", 0.1441, 0.1825, 0.5549], ["O", 0.5759, 0.1275, 0.9795], ["Sc", 0.8999, 0.562, 0.6644], ["O", 0.2241, 0.9319, 0.7447], ["Si", 0.5828, 0.3292, 0.5731], ["O", 0.1383, 0.9474, 0.5205], ["O", 0.0422, 0.2461, 0.7745], ["O", 0.7319, 0.6662, 0.5443], ["O", 0.3373, 0.2555, 0.5137], ["O", 0.6392, 0.1169, 0.8742], ["O", 0.6284, 0.1219, 0.4535], ["Si", 0.9623, 0.3025, 0.8079], ["Sc", 0.4573, 0.3813, 0.8435], ["O", 0.5753, 0.4693, 0.664], ["O", 0.855, 0.4449, 0.8801], ["O", 0.5118, 0.874, 0.73], ["Si", 0.965, 0.6713, 0.7398], ["Si", 0.2431, 0.281, 0.6727], ["O", 0.3318, 0.7712, 0.9085], ["O", 0.2389, 0.5333, 0.7545], ["O", 0.768, 0.6449, 0.6302], ["Sc", 0.7748, 0.8006, 0.6666], ["O", 0.9221, 0.8593, 0.5358], ["O", 0.8122, 0.7871, 0.4683], ["O", 0.4347, 0.2565, 0.8904], ["O", 0.9954, 0.4587, 0.4799], ["O", 0.6387, 0.4736, 0.5713], ["O", 0.4327, 0.0113, 0.8116], ["O", 0.4769, 0.9739, 0.9054], ["Si", 0.9856, 0.4318, 0.5932], ["O", 0.0908, 0.4329, 0.5606], ["O", 0.4144, 0.6011, 0.6244], ["Si", 0.1032, 0.903, 0.7227], ["Sc", 0.462, 0.6335, 0.9295], ["Sc", 0.1798, 0.6797, 0.9306], ["O", 0.1823, 0.1577, 0.6815], ["Si", 0.8458, 0.9042, 0.4945], ["O", 0.9999, 0.7356, 0.9407], ["O", 0.6306, 0.3757, 0.8474], ["O", 0.445, 0.355, 0.5857], ["O", 0.5737, 0.6043, 0.9796], ["Sc", 0.6321, 0.7684, 0.4994], ["O", 0.4912, 0.8022, 0.9582], ["O", 0.3702, 0.7487, 0.6849], ["O", 0.3748, 0.312, 0.6868], ["O", 0.3048, 0.5649, 0.9499], ["O", 0.6555, 0.8878, 0.8646], ["O", 0.3938, 0.0087, 0.512], ["O", 0.2617, 0.5467, 0.6762], ["Sc", 0.2462, 0.3277, 0.5636], ["Si", 0.6644, 0.3968, 0.6953], ["O", 0.6227, 0.1605, 0.7887], ["O", 0.2461, 0.1099, 0.8927], ["O", 0.5221, 0.8945, 0.4634], ["O", 0.4793, 0.7851, 0.5259], ["O", 0.3878, 0.3036, 0.9639], ["O", 0.6554, 0.2551, 0.694], ["O", 0.4564, 0.4643, 0.901], ["Sc", 0.0542, 0.1991, 0.7183], ["O", 0.0245, 0.4885, 0.6347], ["Sc", 0.2188, 0.2288, 0.9314], ["O", 0.1627, 0.1393, 0.9816], ["O", 0.0402, 0.7904, 0.7441], ["O", 0.0114, 0.0164, 0.7304], ["Si", 0.503, 0.7566, 0.7038], ["O", 0.4813, 0.4441, 0.4805], ["O", 0.6787, 0.0482, 0.6528], ["O", 0.7905, 0.543, 0.946], ["O", 0.5987, 0.2492, 0.534], ["O", 0.4557, 0.1012, 0.7407], ["O", 0.3013, 0.9427, 0.9607], ["O", 0.7574, 0.8683, 0.6071], ["O", 0.1676, 0.359, 0.8861], ["O", 0.1191, 0.8767, 0.6749], ["O", 0.8293, 0.0936, 0.597], ["O", 0.9018, 0.1631, 0.689], ["Sc", 0.9657, 0.1726, 0.5636], ["Si", 0.3124, 0.6622, 0.6516], ["Si", 0.3207, 0.5836, 0.7909], ["Si", 0.1738, 0.5062, 0.7123], ["O", 0.8524, 0.6854, 0.7096], ["O", 0.9314, 0.3017, 0.6036], ["Si", 0.6304, 0.9903, 0.8969], ["Si", 0.7128, 0.0091, 0.6063], ["O", 0.9354, 0.6105, 0.7812], ["O", 0.2641, 0.5157, 0.8319], ["O", 0.657, 0.2839, 0.611], ["Si", 0.4824, 0.1312, 0.7868], ["Sc", 0.9096, 0.6164, 0.9086], ["O", 0.626, 0.6469, 0.4517], ["Sc", 0.3935, 0.1015, 0.8661], ["Si", 0.0704, 0.8496, 0.5448], ["O", 0.7166, 0.9397, 0.5113], ["O", 0.2072, 0.7225, 0.6272], ["Si", 0.4107, 0.8726, 0.495], ["O", 0.0924, 0.5771, 0.8856], ["O", 0.9208, 0.2184, 0.8461], ["O", 0.9685, 0.7287, 0.6347], ["Si", 0.0906, 0.8053, 0.634], ["O", 0.8269, 0.6643, 0.8588], ["O", 0.7971, 0.4216, 0.6784], ["O", 0.6337, 0.445, 0.7408], ["Sc", 0.788, 0.2278, 0.642], ["Si", 0.7548, 0.524, 0.5471], ["O", 0.2909, 0.3633, 0.4462], ["Sc", 0.9776, 0.3225, 0.8917], ["O", 0.1493, 0.1262, 0.4535], ["Si", 0.8789, 0.0288, 0.7066], ["Sc", 0.3742, 0.895, 0.7685], ["O", 0.7622, 0.0231, 0.7332], ["O", 0.299, 0.8151, 0.4731]]}, "definitions": "The barrier for holes is the channel's valence edge less the insulator's, and that for electrons is the insulator's conduction edge less the channel's. By our own rule, the glass's valence edge passes over one filled level for every 20 anions, which in oxides usually puts it 0.2 to 0.7 eV under the highest, and with nitrogen can put it further. Its conduction edge passes over up to as many empty levels that are spread over fewer than ten atoms.", "run_times": ["r²SCAN and HSE06 on the channel's crystal in our DFT code (8 atoms): 46 s on 16 vCPUs (Intel Xeon).", "melt, quench and vibrations of the glass with PET-MAD, 6 runs (110 atoms): 1,724 to 2,504 s each on 4 vCPUs (AMD EPYC).", "r²SCAN relaxation of the glass in our DFT code, 6 runs (110 atoms): 144 to 370 s each on 16 vCPUs (AMD EPYC, Intel Xeon).", "levels of the glass in our DFT code, once with HSE06 and twice with dielectric-dependent PBE0, 6 runs (110 atoms): 204 to 1,012 s each on 16 vCPUs (AMD EPYC).", "melt and quench of the insulator on the channel with PET-MAD, 10 runs (243 atoms): 618 to 1,673 s each on 16 vCPUs (AMD EPYC, Intel Xeon).", "r²SCAN relaxation of the stack in our DFT code, 10 runs (243 atoms): 191 to 976 s each on 16 vCPUs (AMD EPYC, Intel Xeon)."]}